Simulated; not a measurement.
{"formula": "ZnAs2", "space_group": "P2_1/c", "property": "point defect", "of": {"defect": "Si on As's site", "site": ["As", "4e", 0.3852, 0.5759, 0.7194]}, "method": {"name": "r²SCAN supercell at one k-point, searched from several starting structures in PBEsol, corrected for its size, and set against HSE06's band edges", "program": "VASP 6.6.1, with our DFT code for the band edges and the permittivity, and pydefect 0.10.1 for the correction", "known_error": "Twenty-four acceptors' levels were 0.26 eV from measured ones on average, and mostly too deep; formation energies were 0.5 eV off for Schottky and Frenkel pairs, nearly all in halides, and a like calculation of neutral oxygen vacancies was 0.8 eV off."}, "notes": ["Only the nearest neighbours are listed, so longer bonds may be left out."], "values": {"host_band_gap_eV": 0.91, "stable_charges": [0, -1], "transition_levels": [{"charges": "0/-1", "above_valence_band_eV": 0.03, "below_conduction_band_eV": 0.88, "kind": "shallow acceptor"}], "formation_energy_with_fermi_level_at_valence_band_top_eV": {"0": 1.4, "-1": 1.43}, "formation_energy_with_fermi_level_in_mid_gap_eV": 0.97, "growth_for_these_energies": {"favours_the_defect": "most", "chemical_potentials_from_elements_at_0_K_eV": {"Si": -0.45, "As": -0.23}, "in_equilibrium_with": ["solid Zn₃As₂ from the Materials Project", "solid ZnSiAs₂ from the Materials Project"]}}, "structure": {"cell": {"a": 9.274, "b": 7.69, "c": 8.015, "beta": 102.48}, "sites": [["Zn", "4e", 0.0817, 0.2493, 0.3946], ["Zn", "4e", 0.3888, 0.6002, 0.2232], ["As", "4e", 0.067, 0.7442, 0.8924], ["As", "4e", 0.2377, 0.5127, 0.4329], ["As", "4e", 0.2434, 0.5082, 0.9364], ["As", "4e", 0.3852, 0.5759, 0.7194]], "relaxed_in": "r²SCAN", "starting_structure": "a measured one from the Crystallography Open Database"}, "ground_state": {"method": "r²SCAN", "program": "our DFT code", "energy_above_hull_meV_per_atom": 0, "magnetic_order": "none"}, "notes_on_the_results": {"notes": ["Charges from +1 to −1 were calculated, in a supercell of 48 atoms whose images lie 10.9 Å apart. There, at one mean-value k-point, away from Γ, VASP relaxed eight defect structures with PBEsol, and then, with r²SCAN, the best at each charge that the defect held. A relaxation stops, often at its first step in the second functional, once it is predicted to gain under 4 meV more in the first or 8 meV in the second, and that gain is counted. One that runs out of steps may have up to 50 meV left. The size correction (after Kumagai and Oba) uses a static permittivity of 11.2 to 12.5 by axis, from our DFT code's perturbation theory with r²SCAN. That functional gives this crystal a direct gap of only 0.52 eV, so the permittivity is a rough one, from a coarse k-mesh that avoids the points of high symmetry. Of three sites it is on the one that is lowest at a charge of −1, by 0.05 and 0.19 eV in PBEsol. Its other charges were started only there, and on another site its levels may differ. Of the four sites that As has, only three were calculated.", "Aligned by the mean electrostatic potential, HSE06's valence-band top lies 0.19 eV below r²SCAN's, and its conduction-band bottom 0.22 eV above r²SCAN's, whose gap is 0.51 eV with the supercell's settings. Unless it is said below, a deep level stays put while those edges move, so its depth changes by that edge's shift.", "The level (0/−1) is shallow: no deeper state of its hole was found by a search that began in PBEsol, and a hydrogen-like model with a calculated band mass of 0.3 free-electron masses binds it by roughly 0.03 eV.", "At a charge of −1, it has 2 Zn at 2.36 to 2.39 Å and 2 As at 2.39 Å, where As had 2 Zn at 2.45 to 2.49 Å and 2 As at 2.45 Å.", "The remaining notes are on the crystal's structure and ground state.", "At its size, the gap in r²SCAN is typically 20 to 40% too narrow, by our tests, and can be under half the real one."]}, "run_times": {"this_property": ["Our DFT code, r²SCAN single point (24 atoms, 3×3×3 k-mesh): 22 s on 4 vCPUs (AMD EPYC).", "Our DFT code, HSE06 single point with band energies (24 atoms, 30 k-points, bands at 2 k-points): 3.9 min on 32 vCPUs (AMD EPYC).", "Our DFT code, r²SCAN single point with band energies (24 atoms, 36 k-points, bands at 4 k-points): 10 s on 16 vCPUs (AMD EPYC).", "Our DFT code, r²SCAN DFPT permittivity and Born charges with their ground state (24 atoms, 18 k-points): 9.9 min on 16 vCPUs (AMD EPYC).", "Our DFT code, r²SCAN DFPT Γ-point phonons with their ground state (24 atoms, 18 k-points): 60 min on 16 vCPUs (AMD EPYC).", "pydefect, finite-size charge corrections, 7 runs: 2 to 3 s each on 4 vCPUs (AMD EPYC), summing to 15 s.", "Its runs, timed or not, include those on the perfect crystal, and any on an element, but not those behind its hull of competing phases."]}}